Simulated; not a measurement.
{"formula": "CaZnOS", "space_group": "Cmc2_1", "property": "Pockels effect", "method": {"name": "r²SCAN perturbation theory for χ⁽²⁾, the Raman tensors, the Born charges and the vibrations at Γ, in a clamped cell at 0 K and at low optical frequency", "program": "The DFT code, with our own scripts for combining those by Veithen, Gonze and Ghosez's formula", "known_error": "In our tests on ten bulk crystals with gaps over 1.5 eV in r²SCAN, a main entry was typically 16% from the measured one and 0.6 to 1.3 times it, but three or four times off against films of AlN and GaN, and other entries were rougher."}, "notes": ["r is in Voigt's notation, with x, y and z along a, b and c. Symmetry gives the entries that aren't listed, and all change sign in the inverted crystal.", "Each largest value is over all polarisations of the light and directions of the field. The field's sense, which isn't given, is the one that makes r positive, and its parts' signs follow that.", "A field E changes the refractive index n by −n³rE/2.", "r²SCAN can make the gap of an oxide of Zn far too narrow and the electrons' response too large, as in our tests it made ZnO's d₃₃ three times what Zu et al. (arXiv:2304.14532) measured.", "The remaining notes are on the crystal's structure and ground state.", "The gap in r²SCAN is typically 20 to 30% too narrow, by our tests."], "values": {"largest_r_pm_per_V": 1.57, "largest_n3r_pm_per_V": 13.0, "largest_n3r_over_the_permittivity_along_the_field_pm_per_V": 1.47, "of_the_largest_r": {"light_polarised": "along c", "field": "along c", "electrons_part_pm_per_V": 0.6, "ions_part_pm_per_V": 0.97, "clamped_permittivity_along_the_field": 8.8, "vibrations_that_give_most": [{"frequency_cm-1": 274, "part_pm_per_V": 0.79, "kinetic_energy": "59% on S and 27% on Zn"}, {"frequency_cm-1": 247, "part_pm_per_V": 0.41, "kinetic_energy": "46% on Ca, 35% on S and 18% on Zn"}]}, "r_pm_per_V": {"r33": -1.57, "r23": -0.63, "r51": 0.61, "r13": 0.6, "r42": -0.32}, "electrons_parts_pm_per_V": {"r33": -0.6, "r23": 0.01, "r51": 0.24, "r13": 0.21, "r42": 0.01}, "ions_parts_pm_per_V": {"r33": -0.97, "r23": -0.64, "r51": 0.38, "r13": 0.39, "r42": -0.33}, "refractive_indices_for_light_polarised": {"along a": 2.166, "along b": 2.038, "along c": 2.022}}, "structure": {"cell": {"a": 3.75, "b": 13.137, "c": 5.711}, "sites": [["Ca", "4a", 0, 0.1581, 0], ["Zn", "4a", 0, 0.4357, 0.0911], ["O", "4a", 0, 0.4348, 0.4376], ["S", "4a", 0, 0.1671, 0.495]], "relaxed_in": "r²SCAN", "starting_structure": "a calculated one from the Open Quantum Materials Database"}, "ground_state": {"method": "r²SCAN", "program": "dft", "energy_above_hull_meV_per_atom": 24, "magnetic_order": "none"}, "notes_on_the_results": {"notes": ["The electrons' response keeps r²SCAN's own gap, which is about 3.2 eV on its k-mesh, though a mesh can miss the band edges. The cell is clamped, as above its acoustic resonances, so the part that a piezoelectric strain adds is left out.", "The product n³r is largest for about the same light and field as r.", "The ratio of n³r to the clamped permittivity along the field is largest for about the same light and field as r.", "The remaining notes are on the crystal's structure and ground state.", "Another structure of this formula, one from the Materials Project in space group P6_3mc, lies 19 meV per atom below the crystal."]}, "run_times": {"this_property": ["r²SCAN DFPT Raman tensors and χ⁽²⁾ with their ground state (8 atoms, 48 k-points, 486-point k-mesh for the density and further k-points of its own for the field's response): 3.8 min on 16 vCPUs (Intel Xeon).", "r²SCAN DFPT Γ-point phonons, permittivity and Born charges with their ground state (8 atoms, 72 k-points, further k-points of its own for the field's response): 49 s on 16 vCPUs (Intel Xeon).", "Together these used 74 vCPU-minutes."]}}